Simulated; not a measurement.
{"formula": "Ni3Rh3Pt2", "space_group": "Pmmm", "property": "Bader charges", "method": {"name": "r²SCAN, with Bader's analysis of the density", "program": "our DFT code", "known_error": "In our tests on over 100 crystals, our DFT code's and VASP's mean charges of an element differed by 0.01 e in the median, and by about 0.3 e at most, in perchlorates, where our DFT code's match a calculation with all the electrons."}, "notes": ["Sites are numbered by element in the order of the structure's list, and are given only where an element's atoms differ by 0.05 e or more.", "A Bader charge is not an oxidation state: in a salt it's usually smaller, and in an alloy it also counts how the atoms share the space.", "Our own script averages the atoms' charges, and gives any maximum of the density on a bond between two like atoms of a non-metal or metalloid to those atoms.", "Electrons between the atoms, as in an electride, count as an atom's unless the density has a maximum there.", "The values leave out spin–orbit coupling.", "The remaining notes are on the crystal's structure and ground state.", "The magnetic orders were compared without spin–orbit coupling, which is strong on Rh, and can change which is lowest.", "r²SCAN can give a metal moments that are too large, or that the real one lacks, and can choose the wrong order."], "values": {"mean_charges_e": {"Ni": 0.34, "Rh": 0.0, "Pt": -0.5}, "charges_of_unlike_sites_e": {"Rh1": 0.05, "Rh2": -0.07, "Rh3": 0.0}, "mean_basin_volumes_Å3": {"Ni": 10.2, "Rh": 14.0, "Pt": 16.4}}, "structure": {"cell": {"a": 3.689, "b": 3.761, "c": 7.602}, "sites": [["Ni", "1a", 0, 0, 0], ["Ni", "2r", 0, 0.5, 0.2487], ["Rh", "1c", 0, 0, 0.5], ["Rh", "1f", 0.5, 0.5, 0], ["Rh", "1h", 0.5, 0.5, 0.5], ["Pt", "2s", 0.5, 0, 0.2432]], "relaxed_in": "r²SCAN", "starting_structure": "a calculated one from the Alexandria database"}, "ground_state": {"method": "r²SCAN", "program": "our DFT code", "energy_above_hull_meV_per_atom": 35, "magnetic_order": "ferromagnetic"}, "run_times": {"this_property": ["Our DFT code, r²SCAN single point with Bader charges (8 atoms, 880 k-points, spin-polarised): 43 s on 16 vCPUs (AMD EPYC)."]}}